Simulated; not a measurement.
{"reaction": "Cu(nacnac)(N2) → Cu(nacnac) + N2", "what": "Loss of N2 from (N,N'-dimethyl-2,4-pentanediiminato)(dinitrogen)copper as a neutral molecule, in the gas", "ligands": {"nacnac": "N,N'-dimethyl-2,4-pentanediiminato", "N2": "dinitrogen"}, "about": "Each species is calculated as one uncharged molecule in vacuum, in its lowest form found, whatever its form in a real solid, liquid or vapour. Molecules are chosen to fill series, and some have never been made.", "series": ["Loss of L from Cu(nacnac)L as a neutral molecule, in the gas", "Loss of N2 from Cu(N2)Z as a neutral molecule, in the gas"], "method": {"program": "The DFT code, in Gaussian basis sets, with all electrons and scalar relativity (X2C).", "structures": "Shapes, conformers and spins were searched with the learned potential OrbMol-v2. The lowest few of each spin were then relaxed in PBE0-D3(BJ), which also gave the harmonic vibrations. That used x2c-TZVPPall on C and H, and the energies' basis on other atoms.", "energies": "Single points on those structures, each with a search for lower electronic states, in x2c-TZVPPall (quadruple zeta from K on) with added diffuse functions, and with no counterpoise correction. Open shells are unrestricted, and so is a singlet where that lowers it. Each species has the spin that is lowest in ωB97M-V, which is the main method. ωB97M(2) is a double hybrid. Its second-order term can fail badly for a partly filled d shell, above all in the first row.", "CCSD(T)": "On restricted Hartree–Fock orbitals, in x2c-TZVPPall, plus MP2's change on going to x2c-QZVPPall with added diffuse functions. Hf to Hg instead have cc-pwCVTZ-PP and cc-pwCVQZ-PP, with core potentials. The valence is correlated, with any shells just under it, and the rest is frozen. It isn't extrapolated to a complete basis.", "thermal_terms": "An ideal gas at 1 bar, of rigid rotors with PBE0-D3(BJ)'s unscaled harmonic vibrations. The entropy of modes under about 100 cm⁻¹ is damped by Grimme's formula. Only one conformer counts, so entropies and free energies of floppy molecules are rough. All the methods share these terms, and the spin–orbit shift.", "charges_and_bond_orders": "Intrinsic charges and spin populations come from the DFT code's own form of intrinsic atomic orbitals, and bond orders are Wiberg–Mayer indices in similar orbitals.", "spin_orbit_coupling": "Only degenerate radicals' first-order lowering is counted, from their PBE0 orbitals, or for a free atom from the DFT code's built-in PBE atom."}, "check_against_measurements": "On 25 measured binding enthalpies of neutral ligands (mostly CO on transition metals, and amines and ethers on group 13), ωB97M-V is off by a mean of 13 kJ/mol (12%), and misses the marks that were set beforehand. Its changes between like molecules are 52% off, and 23 of the 27 clear ones have the right sign. The other methods' mean errors are PBE0-D3(BJ) 14% (a miss), r²SCAN-D4 17% (a miss), ωB97M(2) 27% (a miss), CCSD(T) 9.9% on 18. CCSD(T)'s leaves out 2 cases with a free Cu atom or opposed spins, withheld by a rule made after this check showed that such values can be far off.", "check_of_the_search": "Of 139 random reactions that were searched again, with 2.5 times the effort and other random starts, 0 of 263 species and 2 of 32 saddles came out over 4 kJ/mol lower. The largest fall in a barrier was 41 kJ/mol (13%). The reaction enthalpies moved by a mean of 0.1 kJ/mol (0.04%). That leaves out 1 whose repeat hadn't ended.", "products_less_reactants": {"enthalpy_at_298_K_kJ_per_mol": {"ωB97M-V": 41.8, "PBE0-D3(BJ)": 62.0, "r²SCAN-D4": 93.1, "ωB97M(2)": 66.9, "CCSD(T)": 47.2}, "agreement": "The 5 values agree on its sign. They span 51 kJ/mol, or 123% of ωB97M-V's.", "its_parts_kJ_per_mol": {"ωB97M-V electronic energy": 46.8, "spin–orbit shift": 0.0, "PBE0-D3(BJ) zero-point energy": -6.2, "heating to 298 K": 1.2}, "PBE0-D3(BJ)_entropy_at_298_K_J_per_mol_K": 138, "ωB97M-V_Gibbs_energy_at_1_bar_kJ_per_mol": {"298 K": 1, "500 K": -29, "700 K": -58}, "D3(BJ)_dispersion's_part_of_PBE0's_value_kJ_per_mol": 7.3}, "the_broken_bond_in_PBE0-D3(BJ)": {"ligand": "N2", "distances_Å": {"Cu–N": 1.807}, "bond_order": 0.45, "relaxed_force_constant_N_per_m": 182, "ligand's_intrinsic_charge_e": -0.13, "ligand's_Bader_charge_e": -0.18, "electronic_energy_to_part_the_unrelaxed_fragments_kJ_per_mol": 94, "their_relaxation_afterwards_kJ_per_mol": {"the rest": -26, "the ligand": -1}}, "ceilings_on_the_rate": {"method": "A rough ceiling, as no path was searched: the equilibrium constant, times the rate at which the two products would rejoin if every collision of hard spheres 5 Å across did so, and at most kT/h. A barrier to rejoining, a change of spin or the need to line up makes the real rate lower, perhaps by powers of ten. It's the forward rate alone, in the high-pressure limit, so a small molecule at a reactor's pressure can be far slower, and a surface far faster. The rates aren't checked against measurements, and an error of 10 kJ/mol changes one 8-fold at 300 °C. The methods share their entropies, whose error can be tenfold too, and isn't in the spread.", "200 °C": {"log10_of_the_rate_per_s": {"ωB97M-V": 12.6, "PBE0-D3(BJ)": 10.4, "r²SCAN-D4": 7.0, "ωB97M(2)": 9.9, "CCSD(T)": 12.0}, "spread_across_methods_in_powers_of_ten": 5.7, "in_ωB97M-V": {"set_by": "the products' parting", "ΔH_kJ_per_mol": 40, "log10_of_the_prefactor_of_exp(−ΔH/RT)_per_s": 17.1}}, "300 °C": {"log10_of_the_rate_per_s": {"ωB97M-V": 13.1, "PBE0-D3(BJ)": 11.6, "r²SCAN-D4": 8.8, "ωB97M(2)": 11.1, "CCSD(T)": 12.9}, "spread_across_methods_in_powers_of_ten": 4.3, "at the cap that kT/h sets": ["ωB97M-V"]}, "400 °C": {"log10_of_the_rate_per_s": {"ωB97M-V": 13.1, "PBE0-D3(BJ)": 12.4, "r²SCAN-D4": 10.0, "ωB97M(2)": 12.0, "CCSD(T)": 13.1}, "spread_across_methods_in_powers_of_ten": 3.1, "at the cap that kT/h sets": ["ωB97M-V", "CCSD(T)"]}}, "species": [{"species": "Cu(nacnac)(N2)", "name": "(N,N'-dimethyl-2,4-pentanediiminato)(dinitrogen)copper", "formula": "C7H13CuN4", "spin": "singlet", "starts_relaxed": {"by the learned potential": 40, "by DFT, until clearly higher": 4}, "in_PBE0-D3(BJ)": {"bonds_to_the_centre": [{"ligand": "nacnac", "count": 1, "binds": "by 2 of its 2 possible donor atoms", "distances_Å": {"Cu–N": [1.908, 1.909]}, "sum_of_those_bonds'_orders": 0.6, "ligand's_intrinsic_charge_e": -0.67}, {"ligand": "N2", "count": 1, "distances_Å": {"Cu–N": 1.807}, "bond_order": 0.45, "relaxed_force_constant_N_per_m": 182, "ligand's_intrinsic_charge_e": -0.13}], "angles_degrees": {"N–Cu–N": [103, 129]}, "centre's_charge_e": {"intrinsic": 0.8, "Bader": 0.73}, "dipole_moment_D": 0.36, "highest_filled_level_eV": -5.23, "orbital_gap_eV": 4.15, "zero_point_energy_kJ_per_mol": 529.8, "entropy_at_298_K_J_per_mol_K": 492, "strongest_harmonic_infrared_bands_[cm⁻¹,km/mol]": [[1427, 228], [1538, 394], [1583, 263], [1614, 229], [2348, 514]], "atoms_Å": "Cu 0.000 0.000 0.000; C -1.887 3.713 -0.670; C -1.054 2.593 -0.110; N -1.060 1.417 -0.714; C -1.875 1.258 -1.901; C -0.313 2.889 1.044; C 0.548 2.078 1.798; C 1.190 2.723 2.995; N 0.818 0.813 1.521; C 1.730 0.099 2.391; H -1.782 4.614 -0.072; H -2.945 3.439 -0.698; H -1.594 3.944 -1.697; H -1.576 1.937 -2.708; H -1.773 0.241 -2.275; H -2.939 1.432 -1.705; H -0.423 3.900 1.409; H 0.928 2.193 3.914; H 0.877 3.759 3.095; H 2.280 2.699 2.916; H 1.369 0.046 3.424; H 1.844 -0.922 2.031; H 2.727 0.553 2.416; N 0.183 -1.692 -0.607; N 0.292 -2.724 -0.975"}}, {"species": "Cu(nacnac)", "name": "(N,N'-dimethyl-2,4-pentanediiminato)copper", "formula": "C7H13CuN2", "spin": "singlet", "spins_tried": ["singlet", "triplet"], "starts_relaxed": {"by the learned potential": 30, "by DFT, until clearly higher": 2}, "in_PBE0-D3(BJ)": {"bonds_to_the_centre": [{"ligand": "nacnac", "count": 1, "binds": "by 2 of its 2 possible donor atoms", "distances_Å": {"Cu–N": [1.844, 1.844]}, "sum_of_those_bonds'_orders": 0.78, "ligand's_intrinsic_charge_e": -0.63}], "angles_degrees": {"N–Cu–N": [121]}, "centre's_charge_e": {"intrinsic": 0.63, "Bader": 0.57}, "dipole_moment_D": 0.06, "highest_filled_level_eV": -5.25, "orbital_gap_eV": 4.65, "zero_point_energy_kJ_per_mol": 508.7, "entropy_at_298_K_J_per_mol_K": 439, "strongest_harmonic_infrared_bands_[cm⁻¹,km/mol]": [[1423, 343], [1466, 114], [1525, 462], [1578, 174], [3004, 186]], "atoms_Å": "Cu 0.000 0.000 0.000; C 2.322 -3.266 -0.296; C 1.649 -1.921 -0.370; N 0.532 -1.735 0.327; C 0.001 -2.812 1.128; C 2.284 -0.961 -1.193; C 2.008 0.382 -1.539; C 2.992 1.030 -2.477; N 0.975 1.101 -1.113; C 0.823 2.468 -1.553; H 3.222 -3.290 -0.906; H 2.598 -3.509 0.734; H 1.652 -4.058 -0.639; H -0.253 -3.693 0.528; H -0.909 -2.476 1.620; H 0.700 -3.136 1.908; H 3.182 -1.339 -1.662; H 3.786 0.341 -2.751; H 2.496 1.366 -3.391; H 3.444 1.914 -2.019; H 0.716 2.547 -2.641; H -0.072 2.892 -1.103; H 1.672 3.097 -1.261"}}, {"species": "N2", "name": "nitrogen", "formula": "N2", "smiles": "N#N", "spin": "singlet"}], "run_times": ["search over shapes, conformers and spins, with the learned potential OrbMol-v2, 3 runs (2 to 25 atoms): 12 to 148 s each on 4 vCPUs (AMD EPYC, Intel Xeon).", "PBE0-D3(BJ) relaxations and vibrations, in the DFT code (25 atoms): 349 s on 16 vCPUs (AMD EPYC).", "single points in four functionals, with PBE0's charges and bond orders, in the DFT code (25 atoms): 149 s on 16 vCPUs (AMD EPYC).", "PBE0-D3(BJ) relaxations and vibrations, in the DFT code (23 atoms): 264 s on 8 vCPUs (AMD EPYC).", "single points in four functionals, with PBE0's charges and bond orders, in the DFT code (23 atoms): 168 s on 8 vCPUs (AMD EPYC).", "PBE0-D3(BJ) relaxations and vibrations, in the DFT code (2 atoms): 4 s on 4 vCPUs (AMD EPYC).", "single points in four functionals, with PBE0's charges and bond orders, in the DFT code (2 atoms): 9 s on 4 vCPUs (AMD EPYC).", "CCSD(T) in a triple-zeta basis, and MP2 in a quadruple-zeta one, in the DFT code, 2 runs (23 to 25 atoms): 33 to 51 s each on one H200.", "CCSD(T) in a triple-zeta basis, and MP2 in a quadruple-zeta one, in the DFT code (2 atoms): 3 s on 4 vCPUs (AMD EPYC).", "PBE0-D3(BJ) single points of the two unrelaxed fragments, in the DFT code (23 atoms): 52 s on 8 vCPUs (AMD EPYC)."]}